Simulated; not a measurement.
{"formula": "Li2TeO3", "space_group": "P-1", "property": "Bader charges", "method": {"name": "r²SCAN+rVV10, with Bader's analysis of the density", "program": "our DFT code", "known_error": "In our tests on over 100 crystals, our DFT code's and VASP's mean charges of an element differed by 0.01 e in the median, and by about 0.3 e at most, in perchlorates, where our DFT code's match a calculation with all the electrons."}, "notes": ["A Bader charge is not an oxidation state: in a salt it's usually smaller, and in an alloy it also counts how the atoms share the space.", "Our own script averages the atoms' charges, and gives any maximum of the density on a bond between two like atoms of a non-metal or metalloid to those atoms.", "The values leave out spin–orbit coupling.", "The remaining notes are on the crystal's structure and ground state.", "The gap in r²SCAN+rVV10 is typically 20 to 30% too narrow, by our tests."], "structure": {"cell": {"a": 4.992, "b": 5.359, "c": 6.933, "alpha": 73.67, "beta": 84.41, "gamma": 62.46}, "sites": [["Li", "2i", 0.0248, 0.3693, 0.3611], ["Li", "2i", 0.3395, 0.7371, 0.366], ["Te", "2i", 0.3198, 0.8733, 0.8273], ["O", "2i", 0.0625, 0.235, 0.6601], ["O", "2i", 0.3145, 0.1081, 0.2153], ["O", "2i", 0.361, 0.6391, 0.6603]], "relaxed_in": "r²SCAN+rVV10", "starting_structure": "a calculated one from the Alexandria database"}, "values": {"mean_charges_e": {"Li": 0.9, "Te": 2.28, "O": -1.36}, "mean_basin_volumes_Å3": {"Li": 3.0, "Te": 20.2, "O": 17.6}}, "ground_state": {"method": "r²SCAN+rVV10", "program": "our DFT code", "energy_above_hull_meV_per_atom": 0, "magnetic_order": "none"}, "run_times": {"this_property": ["Our DFT code, r²SCAN+rVV10 single point with Bader charges (12 atoms, 280 k-points): 19 s on 16 vCPUs (Intel Xeon)."]}}